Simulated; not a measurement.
{"formula": "RbMnHfF7", "space_group": "Cmcm", "property": "refractive index and optical absorption", "method": {"name": "r²SCAN+U by independent particles, moved to HSE06's gap, without excitons, local fields, phonons or spin–orbit coupling", "program": "dft", "known_error": "We have no test on magnets, and in our tests on 54 other crystals with direct gaps over 1.2 eV, it missed the refractive index measured below the gap by 3% on average."}, "notes": ["In a magnet one shift for all transitions is crude, and those within an ion's own shell, which colour many such crystals, are missing.", "The onsets share the error of HSE06's gap. We have no test on such salts of divalent manganese, and in our tests on ten ionic halides without moments, to which it gave 4 to 6 eV, HSE06 was 1.1 to 2.6 eV narrower than the measured band gap.", "The remaining notes are on the crystal's structure and ground state.", "In our tests on five chlorides and bromides, the gap in r²SCAN with a U was up to 1.5 eV too narrow. We have tested no fluoride, whose gap may be several eV too narrow.", "r²SCAN+U can choose the wrong magnetic order, or give one to a crystal that really has none."], "caution": "The crystal's structure or ground state is in some doubt; see the notes after the results.", "structure": {"cell": {"a": 6.647, "b": 10.937, "c": 8.291}, "sites": [["Rb", "4a", 0, 0, 0], ["Mn", "4c", 0, 0.3086, 0.25], ["Hf", "4c", 0, 0.6919, 0.25], ["F", "4c", 0, 0.5058, 0.25], ["F", "8f", 0, 0.2986, 0.5072], ["F", "8g", 0.1823, 0.8482, 0.25], ["F", "8g", 0.1994, 0.1419, 0.25]], "relaxed_in": "r²SCAN+U (U = 1.7 eV on Mn)", "starting_structure": "a guess, made by putting other elements into another crystal's structure, and relaxing or resizing it with learned potentials"}, "values": {"refractive_index_at_long_wavelengths": 1.5, "electronic_permittivity": 2.24, "refractive_index_at_589_nm": 1.5, "refractive_index_at_589_nm_by_polarisation": {"along a": 1.51, "along b": 1.5, "along c": 1.5}, "birefringence_at_long_wavelengths": 0.004, "birefringence_at_589_nm": 0.004, "abbe_number": 85, "onset_of_direct_absorption_at_1_per_μm_eV": 6.88, "onset_above_band_gap_eV": 0.52, "onset_of_direct_absorption_at_10_per_μm_eV": 7.93, "direct_absorption_at_589_nm_per_μm": 0, "efficiency_of_an_ideal_solar_cell_0.5_μm_thick_by_direct_absorption_percent": 0.0}, "ground_state": {"method": "r²SCAN+U", "program": "dft", "energy_above_hull_meV_per_atom": 0, "magnetic_order": "antiferromagnetic", "kind_of_order_is_decided_in_this_method": false}, "notes_on_the_results": {"notes": ["Every transition is moved up by 1.08 eV, which makes the least direct gap 6.37 eV, as in HSE06. That is also its band gap.", "The transition across r²SCAN+U's least direct gap is forbidden or nearly so: its Kane energy 2|p|²/m is under 0.01 eV. The first transition at that point whose mean Kane energy is 1 eV or more lies 2.42 eV higher.", "Direct absorption that is under 1 per μm, but can still matter in a thick piece, begins at the least direct gap of 6.37 eV.", "Some polarisation reaches 1 per μm at 6.63 eV, and each has done so by 7.19 eV. But they don't all reach it at once until 7.75 eV. By axis, it is first reached at 6.92 eV along a, 7.18 eV along b and 6.64 eV along c.", "Up to 13 eV, the mean ε₂, smoothed by 0.1 eV, has peaks of 0.44 at 8.0 eV, 2.3 at 9.9 eV, 2.4 at 10.3 eV and 2.4 at 12.4 eV.", "The remaining notes are on the crystal's structure and ground state.", "The magnetic order is undecided, since the lowest states are too close to rank with confidence.", "The gap depends on the order: in r²SCAN+U and on the same k-points, another state, with a net moment of 5.0 μB per formula unit, has a gap that is 0.37 eV narrower."]}, "run_times": {"this_property": ["HSE06 single point with band energies (40 atoms, 12 k-points, bands at 4 k-points, spin-polarised): 42 s on 32 vCPUs (AMD EPYC).", "r²SCAN+U single point with independent-particle optics (40 atoms, 72 k-points, 36-point k-mesh for the optics, 364 bands, k·p interpolation between the k-points, spin-polarised): 6.7 min on 16 vCPUs (Intel Xeon).", "r²SCAN+U single point with independent-particle optics (40 atoms, 72 k-points, 1 k-point for the optics, 118 empty bands, spin-polarised): 62 s on 16 vCPUs (AMD EPYC).", "Together these used 2.4 vCPU-hours."]}}